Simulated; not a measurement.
{"formula": "CoPd5", "space_group": "Cmmm", "property": "surface energy and work function", "of": {"face": "(0 1 0)", "termination": "2 Pd, with CoPd at 1.89 Å beneath it as cut"}, "method": {"name": "r²SCAN on a slab", "program": "dft", "known_error": "In our r²SCAN tests on four faces of Fe and Ni, work functions were 0.25 to 1.0 eV too low, and Fe's mean surface energy matched measurement; other magnets' are untested."}, "notes": ["The slab was started in the crystal's magnetic order, and no other was tried at the face.", "The surface stress is rough: in our test on one face of a metal, it went from 0.8 to 1.9 N/m with the mesh and the thickness.", "The moments are sizes, for each element's outermost atoms, however deep those lie. Each is within a sphere whose radius is about 0.4 of its atom's shortest bond, so a change in that bond at the face changes the value by that alone.", "The cut breaks 53.3 Pd–Pd (2.77 to 2.81 Å) bonds per nm², for the two new faces together.", "The slab is bare and stoichiometric. A learned potential (PET-OMat) chose its cut and starting positions, from which r²SCAN relaxed it. A reconstruction may have been missed, and no other thickness was tried.", "The remaining notes are on the crystal's structure and ground state.", "r²SCAN puts the magnetic metals Cr, Fe and Co too low in energy beside many of their compounds, so one that has been made can seem unstable, most of all where that element is among its competing phases.", "r²SCAN can give a metal moments that are too large, or that the real one lacks, and can choose the wrong order."], "values": {"surface_energy_J_per_m2": 1.64, "work_function_eV": 4.9, "tensile_surface_stress_averaged_over_directions_N_per_m": 2.1, "outer_atoms_move_out_from_slab_middle_A": {"Pd": -0.02}, "moment_within_spheres_of_topmost_atoms_μB": {"Pd": 0.25, "Co": 2.36}, "their_moment_within_spheres_in_the_crystal_μB": {"Pd": 0.35, "Co": 2.36}}, "structure": {"cell": {"a": 3.862, "b": 11.585, "c": 3.885}, "sites": [["Co", "2a", 0, 0, 0], ["Pd", "2c", 0.5, 0, 0.5], ["Pd", "4i", 0, 0.3379, 0], ["Pd", "4j", 0, 0.1643, 0.5]], "relaxed_in": "r²SCAN", "starting_structure": "a calculated one from the Alexandria database", "slab": {"atoms": 12, "thickness_A": 11.6, "surface_cell": {"a": 3.86, "b": 3.88, "gamma": 90.0}}}, "ground_state": {"method": "r²SCAN", "program": "dft", "energy_above_hull_meV_per_atom": 4, "magnetic_order": "ferromagnetic"}, "run_times": {"this_property": ["The learned potential PET-OMat, first guess at the structure, which DFT may not use (6 atoms): 8 s on 4 vCPUs (Intel Xeon).", "The learned potential PET-OMat, screening and relaxations of candidate slabs, 3 runs (at most 96 atoms): from 31 s (1 face) to 1.7 min (13 faces) on 16 vCPUs (AMD EPYC), summing to 3.1 min.", "r²SCAN relaxation in a fixed cell, 2 runs (spin-polarised, cell with vacuum, 4 steps): 49 s (18 atoms, 60 k-points) and 4.8 min (30 atoms, 35 k-points) on 16 vCPUs (Intel Xeon).", "r²SCAN relaxation in a fixed cell (12 atoms, 100 k-points, spin-polarised, cell with vacuum, 4 steps): 2.2 min on 4 vCPUs (Intel Xeon Platinum 8488C).", "r²SCAN single point (30 atoms, 80 k-points, spin-polarised, cell with vacuum): 13 s on one H100 GPU.", "r²SCAN single point, 5 runs (spin-polarised): from 62 s (12 atoms, 196 k-points, cell with vacuum) to 16 min (18 atoms, 196 k-points, cell with vacuum) on 4 vCPUs, summing to 22 min.", "Together these used 4.0 vCPU-hours and 13 s of an H100.", "These runs were for 3 cuts of its faces together."]}}